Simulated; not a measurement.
{"formula": "Ba3(BO3)As", "space_group": "P6_3/mmc", "property": "point defect", "of": {"defect": "As on O's site"}, "method": {"name": "r²SCAN supercell at one k-point, searched from several starting structures in PBEsol, relaxed in VASP, given its energies by single points in our DFT code, corrected for its size, and set against HSE06's band edges", "program": "VASP 6.6.1 for the supercells' structures, with our DFT code for their energies, our DFT code for the band edges and the permittivity, and pydefect 0.10.1 for the correction", "known_error": "This sort of defect wasn't checked systematically, but donors' levels deeper than 0.1 eV were 0.4 eV from measured ones on average, and anion vacancies' 0.6 eV, and localised holes were up to 0.8 eV too deep; formation energies were 0.5 eV off for Schottky and Frenkel pairs, nearly all in halides, and a like calculation of neutral oxygen vacancies was 0.8 eV off. All those tests but the oxygen vacancies' had VASP's energies for the supercells, and not our DFT code's. The cells weren't relaxed again in our DFT code, which would usually change the energies only slightly."}, "notes": ["Charges from +3 to −1 were calculated, in a supercell of 48 atoms whose images lie 9.6 Å apart. There, at one mean-value k-point, away from Γ, VASP relaxed 13 defect structures with PBEsol, and then, with r²SCAN, the best at each charge that the defect held. A relaxation stops, often at its first step in the second functional, once it is predicted to gain under 4 meV more in the first or 8 meV in the second, and that gain is counted. One that runs out of steps may have up to 50 meV left. The size correction (after Kumagai and Oba) uses a static permittivity of 13.6 to 15.2 by axis.", "O₂ is taken as no richer than at 1000 K and 1 bar, and all else is at 0 K.", "The remaining notes are on the crystal's structure and ground state.", "The gap in r²SCAN is typically 20 to 30% too narrow, by our tests."], "caution": "Some of these results are doubtful; see the notes after them.", "values": {"host_band_gap_eV": 2.29, "stable_charges": null, "transition_levels": [{"charges": "+2/+1", "above_valence_band_eV": null, "below_conduction_band_eV": null}, {"charges": "+1/0", "above_valence_band_eV": null, "below_conduction_band_eV": null}, {"charges": "0/-1", "above_valence_band_eV": 1.01, "below_conduction_band_eV": 1.28, "kind": "hole localised at the defect"}], "formation_energy_with_fermi_level_at_valence_band_top_eV": {"+3": null, "+2": 1.32, "+1": null, "0": 2.14, "-1": 3.16}, "formation_energy_with_fermi_level_in_mid_gap_eV": 2.01, "growth_for_these_energies": {"favours_the_defect": "most", "chemical_potentials_from_elements_at_0_K_eV": {"As": -0.53, "O": -4.42}, "in_equilibrium_with": ["solid Ba₃As₄ (structure by analogy)", "solid BaB₆ from the Materials Project", "solid BaB₂O₄ from the Materials Project"]}, "opposite_growth": {"chemical_potentials_from_elements_at_0_K_eV": {"As": -3.24, "O": -5.22}, "in_equilibrium_with": ["solid Ba₃(BO₃)₂ from our own calculations", "solid BaB₆ from the Materials Project", "solid BaO from the Materials Project"], "adds_to_formation_energy_eV": 1.91}, "unpaired_electrons": {"+2": 1, "+1": null, "0": 1, "-1": 0}}, "structure": {"cell": {"a": 5.534, "c": 13.914}, "sites": [["Ba", "2b", 0, 0, 0.25], ["Ba", "4f", "1/3", "2/3", 0.6021], ["B", "2c", "1/3", "2/3", 0.25], ["As", "2a", 0, 0, 0], ["O", "6h", 0.4782, 0.9564, 0.25]], "relaxed_in": "r²SCAN", "starting_structure": "a measured one from the Crystallography Open Database"}, "ground_state": {"method": "r²SCAN", "program": "our DFT code", "energy_above_hull_meV_per_atom": 0, "magnetic_order": "none"}, "notes_on_the_results": {"notes": ["Aligned by the mean electrostatic potential, HSE06's valence-band top lies 0.30 eV below r²SCAN's, and its conduction-band bottom 0.20 eV above r²SCAN's, whose gap is 1.80 eV with the supercell's settings. Unless it is said below, a deep level stays put while those edges move, so its depth changes by that edge's shift.", "The formation energies and levels are from single points in our DFT code with r²SCAN, at the same k-point, on the structures that VASP relaxed: the perfect cell's and the defect's at charges of +3, +2, +1, 0 and −1, and also as the trapped hole distorts it. The elements' energies are our DFT code's too, as the chemical potentials are. The structures, the spins, the orbitals that decide which states count and the relaxation that follows a capture are VASP's. So are r²SCAN's own gap and band edges above.", "The level (+1/0) isn't settled, since if the localised hole comes out too deep, it comes out too near the valence band. At the level (0/−1) the hole is localised on a pair of As that were 3.77 Å apart. Its energy is taken from the orbital that it empties, in the distorted cell with that orbital filled, since r²SCAN would spread it out, and moves with the valence-band top from r²SCAN to HSE06. In our tests holes that spread this far over their neighbours came out 0.2 to 0.3 eV too deep in a cell of the usual size.", "At a charge of −1, it has 1 B at 1.98 Å, where O had 1 B at 1.39 Å, and lies 1.9 Å off the site. At a charge of +1, it has 1 B at 2.06 Å, where O had 1 B at 1.39 Å, and lies 2.2 Å off the site. At a charge of +2, with one unpaired electron and 48% of the atoms' spin on one As, it has 1 B at 2.08 Å and 1 As at 2.53 Å, where O had 1 B at 1.39 Å, and lies 2.3 Å off the site. At a charge of 0 the defect has the localised hole. It is shared by two As, which close from 3.77 to 3.44 Å and hold 29% of its orbital each.", "At a charge of +3 it or the atoms near it can rearrange, but the best such structure that was found didn't come out stable: it has 1 B at 2.11 Å and 2 As at 2.53 Å, where O had 1 B at 1.39 Å, and lies 2.3 Å off the site.", "The following capture's numbers are only for information, and aren't settled, since the carrier is loosely trapped, and in GaN such a one's emission came out 0.8 eV too low. At a charge of 0 the defect can capture an electron from the conduction-band bottom, which frees 1.28 eV. The atoms then move, by 4.0 amu^½ Å in mass-weighted distance, and give 0.49 eV to phonons, so the emission peaks at 0.80 eV. Of that relaxation, 0.15 eV is the correction for the cell's size, mostly for the ions' polarisation beyond it. The motion and its forces are only those within the cell. By the forces that set off that motion, the phonons' mean energy is 32 meV, and so the Huang–Rhys factor is 15. That makes the band 0.30 eV wide at half its height in the cold, and 0.40 eV at 300 K. The two states' parabolas cross 0.33 eV up, which is the classical barrier to capture without light. Any error in HSE06's gap passes into these energies.", "The size correction reaches 1.5 eV, so the energy at a charge of +3 is less sure. The charge 0 came out stable by no more than this method's error, so it may not be stable at all. At a charge of +1 and +2 it has moved so far that it is really an interstitial beside a vacancy. Only the nearest neighbours are listed, so longer bonds may be left out.", "With two or more holes, this defect may have a lower structure than the search found, since the atoms around it can then bond or move in more ways than were tried. So the values that this is likeliest to change aren't given, and the others are for the structures that were found."]}, "run_times": {"this_property": ["Our DFT code, r²SCAN single point, 8 runs: from 8 s (16 atoms, 32 k-points) to 48 s (48 atoms, 1 k-point, spin-polarised, charged cell) on 4 vCPUs, summing to 3.1 min.", "Our DFT code, HSE06 single point with band energies (16 atoms, 32 k-points, bands at 1 k-point): 52 s on 16 vCPUs (AMD EPYC).", "Our DFT code, r²SCAN single point with band energies, 2 runs (16 atoms, 81 k-points): 14 s (bands at 4 k-points) and 15 s (bands at 13 k-points) on 4 vCPUs.", "Our DFT code, r²SCAN DFPT Γ-point phonons, permittivity and Born charges with their ground state (16 atoms, 50 k-points, further k-points of its own for the field's response): 59 s on 16 vCPUs (AMD EPYC).", "pydefect, finite-size charge corrections, 23 runs: 2 to 4 s each on 4 vCPUs, summing to 57 s.", "Its runs, timed or not, include those on the perfect crystal, and any on an element, but not those behind its hull of competing phases."]}}